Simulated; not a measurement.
{"formula": "Cu4HfS4", "space_group": "I-42m", "property": "spin–orbit splittings at the band edges", "method": {"name": "r²SCAN with spin–orbit coupling", "program": "dft", "known_error": "In our tests on 11 semiconductors with no atom heavier than tellurium, r²SCAN's split-off energies were typically 5% under the measured ones (in Carrier and Wei, arXiv:cond-mat/0403409), while its gaps are usually too narrow, and its spin splittings have had only one test against measurement (Sakano et al., arXiv:1205.3005)."}, "notes": ["The bands, and so the gap, were made self-consistent with spin–orbit coupling, with no atom moved.", "Coordinates of k are in the reciprocal axes of the conventional cell.", "The remaining notes are on the crystal's structure and ground state.", "r²SCAN puts Cu's and Ag's filled d levels too high, so such a compound's gap is typically 0.6 to 1.1 eV too narrow, and can close."], "structure": {"cell": {"a": 5.525, "c": 10.73}, "sites": [["Cu", "4c", 0, 0.5, 0], ["Cu", "4e", 0, 0, 0.2596], ["Hf", "2a", 0, 0, 0], ["S", "8i", 0.2501, 0.2501, 0.3724]], "relaxed_in": "r²SCAN", "starting_structure": "a calculated one from the Alexandria database"}, "values": {"r²SCAN_gap_without_the_coupling_eV": 1.97, "r²SCAN_gap_with_the_coupling_eV": 1.89, "valence_top_at": "near k = (0.03, 0, 0.01)", "conduction_bottom_at": "Γ", "valence_split_off_energy_eV": 0.12, "valence_spin_splitting_meV": 15, "valence_spin_splitting_coefficient_α_eV_Å": 0.2, "conduction_spin_splitting_meV": 0, "conduction_spin_splitting_coefficient_α_eV_Å": "under 0.05"}, "ground_state": {"method": "r²SCAN", "program": "dft", "energy_above_hull_meV_per_atom": 57, "magnetic_order": "none"}, "notes_on_the_results": {"notes": ["Without the coupling, the valence edge at Γ has three levels within 31 meV. With it, the second pair of levels there lies 108 meV lower than the first, and the third 136 meV lower. That fits one threefold level which the crystal field has split, with a split-off energy of 120 meV, though the levels' orbitals weren't examined. The coupling has the reverse of its sign in p orbitals, so papers often give this energy a minus sign.", "Without the coupling, the conduction edge isn't a threefold level that lies clear of the other bands, so it gets no split-off energy.", "Spins at the valence edge: the band's two branches lie 15 meV apart. The edge lies 0.036 Å⁻¹ from Γ, where time reversal makes them meet, and 3.3 meV higher than the band there. Near Γ they part by 2αk, with a linear coefficient α of 0.20 eV Å across [0 0 1] and next to nothing along it. The spins turn the opposite way to k as k goes round the point, in Dresselhaus's pattern. Their component along any one axis makes up at most 50% of their squared length, with each direction of k weighted by its splitting squared. Rashba's pattern makes up 0% of the spins' squared length, with the same weights.", "Spins at the conduction edge: the band's two branches lie within 1 meV of each other. Near Γ they have no splitting that is linear in k, or one with a coefficient under 0.05 eV Å. The fit gives about 0.020, which is too small to be resolved here."]}, "run_times": {"this_property": ["r²SCAN+SOC single point with band energies (9 atoms, 75 k-points, with a search for the band edges over many further k-points): 25 s on 16 vCPUs (AMD EPYC)."]}}